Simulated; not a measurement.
{"formula": "Sc5Mn2C7", "space_group": "Cmmm", "property": "relaxed structure and formation energy", "method": {"name": "r²SCAN", "program": "dft", "known_error": "On magnetic metals in our tests, it missed measured formation enthalpies by 0.08 eV per atom and volumes by 2% on average. Its competing phases and elements may have used one too. Put on one zero, their energies agreed within 0.13 meV per atom in nine of ten, but about one magnetic run in fifty ended in another state."}, "notes": ["A learned potential took the relaxation's first steps, and DFT finished it. No distortion of lower symmetry was looked for, except any that an order of spins or orbitals brings, so the crystal may be unstable against one.", "The hull is built from a list of measured and predicted phases of these elements, in the same method. Most of those were relaxed by a learned potential and then loosely by DFT, which in a few left the potential's cell as it was.", "In our tests the cohesive energies of 22 transition metals missed by 0.4 eV per atom on average, and a compound carries its elements' errors in proportion.", "The states at the Fermi level are averaged over about 0.1 eV.", "A label such as Sc1 counts that element's sites, in the structure's order.", "The formation energy is relative to hcp Sc (ferromagnetic in r²SCAN, unlike the real metal; the moments lower that metal by about 40 meV per Sc atom), antiferromagnetic δ-Mn (lower in r²SCAN than its usual form) and graphite.", "Our list of phases has no other structure of this formula, so none was compared.", "r²SCAN can give a metal moments that are too large, or that the real one lacks, and can choose the wrong order."], "structure": {"cell": {"a": 7.55, "b": 13.481, "c": 3.241}, "sites": [["Sc", "2a", 0, 0, 0], ["Sc", "8q", 0.213, 0.3688, 0.5], ["Mn", "4i", 0, 0.2116, 0], ["C", "2b", 0.5, 0, 0], ["C", "4e", 0.25, 0.25, 0], ["C", "4g", 0.3228, 0, 0], ["C", "4j", 0, 0.1225, 0.5]], "relaxed_in": "r²SCAN", "before_relaxation": {"source": "a guess, made by putting other elements into another crystal's structure, and relaxing or resizing it with learned potentials", "space_group": "Cmmm", "cell": {"a": 7.542, "b": 13.498, "c": 3.242}, "sites": [["Sc", "2a", 0, 0, 0], ["Sc", "8q", 0.2112, 0.3697, 0.5], ["Mn", "4i", 0, 0.212, 0], ["C", "2b", 0.5, 0, 0], ["C", "4e", 0.25, 0.25, 0], ["C", "4g", 0.3215, 0, 0], ["C", "4j", 0, 0.1243, 0.5]]}}, "values": {"formation_energy_eV_per_atom": -0.511, "energy_above_hull_meV_per_atom": 19, "cohesive_energy_eV_per_atom": 6.22, "band_gap_eV": 0.0, "states_at_fermi_level_per_eV_per_atom": 0.21, "unenhanced_sommerfeld_coefficient_mJ_per_K2_per_mol_of_atoms": 0.5, "density_g_per_cm3": 4.22, "volume_Å3_per_atom": 11.78, "magnetic_order": "antiferromagnetic", "kind_of_order_is_decided_in_this_method": true, "net_moment_μB_per_formula_unit": 0.0, "dimensions_of_bonding": 3, "is_polar": false, "nearest_neighbours_Å": {"C–C": 1.34, "Mn–C": 1.96, "Sc–C": 2.17}, "neighbours": {"Sc1": "6 C (4 at 2.31 and 2 at 2.44 Å), 2 Mn at 2.85 Å and 10 Sc (8 at 3.23 and 2 at 3.24 Å) [ScC₆ octahedron]", "Sc2": "5 C (1 at 2.17, 2 at 2.30 and 2 at 2.41 Å), 4 Mn (2 at 2.91 and 2 at 3.11 Å) and 7 Sc at 3.22 to 3.54 Å [2 more C at 2.89 Å]", "Mn": "4 C (2 at 1.96 and 2 at 2.02 Å) and 9 Sc (1 at 2.85, 4 at 2.91 and 4 at 3.11 Å)", "C1": "2 C at 1.34 Å (180° apart)", "C2": "2 Mn at 1.96 Å (180° apart) and 4 Sc at 2.30 Å", "C3": "1 C at 1.34 Å and 5 Sc (4 at 2.41 and 1 at 2.44 Å)", "C4": "2 Mn at 2.02 Å and 4 Sc (2 at 2.17 and 2 at 2.31 Å)"}, "shortest_distances_of_other_pairs_Å": {"Mn–Mn": 3.24}, "lowest_mixture_of_other_formulas": [{"formula": "Sc3MnC4", "space_group": "Immm", "share_of_atoms": 0.952, "formation_energy_eV_per_atom": -0.554, "structure_is_by_analogy": true}, {"formula": "Mn2C", "space_group": "Pnnm", "share_of_atoms": 0.036, "formation_energy_eV_per_atom": -0.077, "structure_is_by_analogy": true}, {"formula": "C", "share_of_atoms": 0.012}], "energy_above_that_mixture_meV_per_atom": 19}, "notes_on_the_results": {"notes": ["Through its 6 C, Sc1 shares edges with 10 Sc and 2 Mn, and corners with 4 Mn. Through its 5 C, Sc2 shares edges with 6 Sc and 2 Mn, and corners with 5 Sc (Sc–C–Sc 167 to 180°) and 2 Mn. Through its 4 C, Mn shares edges with 5 Sc, and corners with 6 Sc and 4 Mn (Mn–C–Mn 107 to 180°).", "The relaxed crystal is itself among the listed phases, one built by analogy with a form of Sc₅Re₂C₇.", "Its electrons could fill whole bands, but these overlap the next by at least 1.35 eV."]}, "run_times": {"relaxation_and_ground_state": ["The learned potential PET-OMat, first guess at the structure, which DFT may not use (14 atoms): 10 s on 4 vCPUs (AMD EPYC).", "r²SCAN single point, 3 runs (14 atoms): from 14 s to 18 s (both of those: 63 k-points, spin-polarised) on 4 vCPUs (AMD EPYC), summing to 48 s.", "r²SCAN single point, 26 runs (spin-polarised): from 10 s (14 atoms, 256 k-points, light settings) to 50 s (56 atoms, 81 k-points, light settings) on 16 vCPUs, summing to 9.6 min.", "r²SCAN relaxation, 5 runs (spin-polarised): from 25 s (14 atoms, 240 k-points, 6 steps) to 57 s (28 atoms, 135 k-points, 7 steps) on 16 vCPUs (AMD EPYC), summing to 3.1 min.", "r²SCAN single point, 2 runs (28 atoms, 144 k-points, spin-polarised, light settings): 33 to 39 s each on 16 vCPUs (AMD EPYC).", "r²SCAN single point with band energies (14 atoms, 512 k-points, bands at 215 k-points, spin-polarised): 61 s on 16 vCPUs (AMD EPYC).", "Together these used 4.0 vCPU-hours."]}}